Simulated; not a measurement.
{"formula": "ZrSiO4", "space_group": "I4_1/amd", "property": "a dopant's or impurity's charge states, levels and formation energy", "of": {"defect": "interstitial Cu"}, "series": ["Guests between the atoms in ZrSiO4 (I4_1/amd)", "Cu between the atoms in different crystals"], "results": {"r²SCAN": {"method": {"name": "r²SCAN supercell at one k-point, searched from several starting structures in PBEsol, corrected for its size, and set against HSE06's band edges, with the energies of the states that are stable or nearly so from a larger supercell of 252 atoms", "program": "VASP 6.6.1 for the supercells and the alignment of the band edges, and our DFT code for the host's permittivities, gap in HSE06 and competing phases, with our own scripts for the search, the relaxations and the size correction", "known_error": "As it's run here, against 10 measured levels of interstitials (all in Si or Ge), this method was 0.08 eV off on average, or 7% of the gap (18% at worst), where guessing mid-gap is 27% off. Any that it didn't find in the gap (2) count as at its edge. That passed our mark. The tests of the method as it's run here weren't blind: the calculation, and our rules for which values count, were refined after results on those cases had been seen, though nothing was fitted to them. Formation energies were checked only for 8 interstitial 3d metals in Si, and were 0.43 eV (16%) from measured ones on average, and mostly too low.", "formation_energies": "They are VASP's, all lowered by 0.05 eV, which is our DFT code's difference from it on single points at a charge of +1, each with its own elements. That is because VASP's PAW files here are lighter. At a charge of +3 the shifted energy still lies about 0.14 eV above our DFT code's."}, "values": {"host_band_gap_in_HSE06_eV": 6.45, "stable_charges": [3, 2, 1, 0, -1], "further_charges_may_be_stable": true, "transition_levels": [{"charges": "+3/+2", "above_valence_band_eV": 0.51, "below_conduction_band_eV": 5.94}, {"charges": "+2/+1", "above_valence_band_eV": 2.07, "below_conduction_band_eV": 4.37}, {"charges": "+1/0", "rests_on": "the carrier's orbital in the distorted cell without it, which avoids self-interaction", "above_valence_band_eV": 5.34, "below_conduction_band_eV": 1.11, "kind": "electron localised at the defect"}, {"charges": "0/-1", "above_valence_band_eV": null, "below_conduction_band_eV": null}], "formation_energy_with_fermi_level_at_valence_band_top_eV": {"+3": -2.98, "+2": -2.47, "+1": -0.39, "0": 4.95, "-1": 10.69}, "formation_energy_with_fermi_level_in_mid_gap_eV": 2.83, "growth_for_these_energies": {"favours_the_defect": "most", "chemical_potentials_from_elements_at_0_K_eV": {"Cu": 0.0}, "in_equilibrium_with": ["elemental Cu"]}, "unpaired_electrons": {"+3": 2, "+2": 1, "+1": 0, "0": 1, "-1": 0}}, "bader_charges": {"method": "Bader's partition of r²SCAN's density in our DFT code, on VASP's structures and spins, in units of e. They are usually much smaller than formal charges.", "by_the_cell's_charge": {"+3": {"guest": 1.37, "nearest_neighbours": [{"element": "O", "count": 6, "mean_charge": -1.42, "in_the_perfect_crystal": -1.52}]}, "+2": {"guest": 1.14, "nearest_neighbours": [{"element": "O", "count": 6, "mean_charge": -1.49, "in_the_perfect_crystal": -1.52}]}, "+1": {"guest": 0.7, "nearest_neighbours": [{"element": "O", "count": 4, "mean_charge": -1.5, "in_the_perfect_crystal": -1.52}]}, "−1": {"guest": -0.02, "nearest_neighbours": [{"element": "Zr", "count": 1, "mean_charge": 2.57, "in_the_perfect_crystal": 2.77}, {"element": "Si", "count": 1, "mean_charge": 2.87, "in_the_perfect_crystal": 3.32}, {"element": "O", "count": 3, "mean_charge": -1.53, "in_the_perfect_crystal": -1.52}]}, "−2": {"guest": -0.12, "nearest_neighbours": [{"element": "Zr", "count": 1, "mean_charge": 2.52, "in_the_perfect_crystal": 2.77}, {"element": "Si", "count": 1, "mean_charge": 2.83, "in_the_perfect_crystal": 3.32}, {"element": "O", "count": 3, "mean_charge": -1.54, "in_the_perfect_crystal": -1.52}]}, "−3": {"guest": -0.41, "nearest_neighbours": [{"element": "Si", "count": 1, "mean_charge": 2.75, "in_the_perfect_crystal": 3.32}, {"element": "O", "count": 2, "mean_charge": -1.54, "in_the_perfect_crystal": -1.52}]}}}, "second_code": {"method": "Our DFT code repeated the stable states in r²SCAN as single points on VASP's structures and spins, with its own PAW files and its own energies of the elements. It then searched each for a lower electronic state, with the spin free and the atoms held. The structures, the band edges, any change in a larger supercell and any hydrogen-like estimate are taken from the first calculation, so those aren't checked. For a localised carrier only the closed shell at its structure was repeated, since its energy is taken from that.", "levels_above_valence_band": {"(+3/+2)": {"VASP_eV": 0.51, "dft_eV": 0.57, "difference_as_percent_of_the_gap": 1.0}, "(+2/+1)": {"VASP_eV": 2.07, "dft_eV": 2.15, "difference_as_percent_of_the_gap": 1.2}, "(+1/0)": {"VASP_eV": 5.34, "dft_eV": 5.34, "difference_as_percent_of_the_gap": 0.1}}, "formation_energy_from_the_elements_in_mid_gap": {"VASP_eV": 2.88, "dft_eV": 2.83, "difference_as_percent": -1.8}, "search_by_charge": {"+3": "It found no state more than 0.05 eV lower.", "+2": "It found no state more than 0.05 eV lower.", "+1": "It found no state more than 0.05 eV lower.", "−1": "It found no state more than 0.05 eV lower.", "−2": "It found no state more than 0.05 eV lower.", "−3": "It found no state more than 0.05 eV lower."}}, "g0w0": {"method": "Our DFT code ran G₀W₀ from r²SCAN, without spin–orbit coupling, on the host's own cell, with a k-mesh of 3×3×3, and on the defect's closed shells, with the supercell's 96 sites and one k-point. A closed shell's quasiparticle gives the level with the atoms held, and our own code corrects that for the cell's size, taking its charge as a point. VASP's energy of the relaxation that follows is added where an electron leaves, and subtracted where one arrives. A level that takes several electrons at once is the mean of its steps. These levels weren't converged in the cell's size or checked against measurements, and a d or f level can depend strongly on the functional from which G₀W₀ starts.", "host's_gap_eV": 7.19, "levels": {"(+2/+1)": {"r²SCAN's_level_as_percent_of_HSE06's_gap": 32, "G₀W₀'s_level_above_its_valence_band_eV": 2.51, "as_percent_of_its_gap": 35, "steps": [{"from_charge": 1, "to_charge": 2, "G₀W₀'s_level_with_the_atoms_held_eV": 1.28, "r²SCAN's_relaxation_energy_eV": 1.29, "change_in_a_larger_supercell_eV": -0.06}]}}}}, "HSE06": {"method": {"name": "HSE06 supercell at one k-point, with the atoms relaxed from where r²SCAN left them after a search in PBEsol, and also from where the other hybrid did, and corrected for its size, with r²SCAN's changes of energy in a larger supercell of 252 atoms", "program": "Our DFT code, after the semilocal runs in VASP 6.6.1, with our own scripts for the search, the relaxations and the size correction", "known_error": "As it's run here, against 9 measured levels of interstitials (all in Si or Ge), this method was 0.13 eV off on average, or 12% of the gap (28% at worst), where guessing mid-gap is 26% off. Any that it didn't find in the gap (2) count as at its edge. That missed our pass mark, since it lacked over a fifth of the levels. It gave no value for 1 more. The tests of the method as it's run here weren't blind: the calculation, and our rules for which values count, were refined after results on those cases had been seen, though nothing was fitted to them."}, "values": {"host_band_gap_eV": 6.46, "stable_charges": [3, 2, 1, -1], "further_charges_may_be_stable": true, "transition_levels": [{"charges": "+3/+2", "above_valence_band_eV": 0.14, "below_conduction_band_eV": 6.32}, {"charges": "+2/+1", "above_valence_band_eV": 2.14, "below_conduction_band_eV": 4.32}, {"charges": "+1/-1", "above_valence_band_eV": 5.71, "below_conduction_band_eV": 0.75}], "capture_of_a_carrier": {"charge_before": 2, "captures": "electron", "zero_phonon_line_eV": 4.32, "relaxation_energy_eV": 1.38, "mean_phonon_energy_meV": 69, "huang_rhys_factor": null, "classical_barrier_to_nonradiative_capture_eV": 1.56, "emission_peak_if_radiative_eV": 2.94, "emission_width_at_300_K_eV": 0.78}}}, "DD-RSH-CAM": {"method": {"name": "DD-RSH-CAM supercell at one k-point, with the atoms relaxed from where r²SCAN left them after a search in PBEsol, and also from where the other hybrid did, and corrected for its size, with r²SCAN's changes of energy in a larger supercell of 252 atoms", "program": "Our DFT code, after the semilocal runs in VASP 6.6.1, with our own scripts for the search, the relaxations and the size correction", "known_error": "As it's run here, against 9 measured levels of interstitials (all in Si or Ge), this method was 0.23 eV off on average, or 20% of the gap (54% at worst), and mostly too high, where guessing mid-gap is 26% off. Any that it didn't find in the gap (2) count as at its edge. That missed our pass mark, since it lacked over a fifth of the levels. It gave no value for 1 more. The tests of the method as it's run here weren't blind: the calculation, and our rules for which values count, were refined after results on those cases had been seen, though nothing was fitted to them."}, "values": {"host_band_gap_eV": 8.0, "stable_charges": null, "transition_levels": [{"charges": "+3/+2", "above_valence_band_eV": 0.8, "below_conduction_band_eV": 7.19}, {"charges": "+2/+1", "above_valence_band_eV": 4.09, "below_conduction_band_eV": 3.9}, {"charges": "+1/0", "above_valence_band_eV": 6.67, "below_conduction_band_eV": 1.33}], "capture_of_a_carrier": {"charge_before": 1, "captures": "hole", "zero_phonon_line_eV": 4.09, "relaxation_energy_eV": 1.67, "mean_phonon_energy_meV": null, "huang_rhys_factor": null, "classical_barrier_to_nonradiative_capture_eV": null, "emission_peak_if_radiative_eV": 2.42, "emission_width_at_300_K_eV": null}}}}, "formation_energy_from_the_elements_in_mid_gap": {"about": "The guest comes from its element at 0 K, and any atom that it replaces returns to its own, so no compound limits their chemical potentials. The Fermi level is in the middle of HSE06's gap, and each method has its own lowest charge there. The elements have r²SCAN's structures and magnetic orders in each method, but for weak moments and moves worth under 0.05 eV, and any change that r²SCAN found in a larger supercell is added in each. Unless it's noted otherwise, the r²SCAN and rev-vdW-DF2 values are VASP's, shifted by our DFT code's difference from it on single points in r²SCAN. The HSE06 value comes from the same code and supercells as its levels, with no dispersion forces. The rev-vdW-DF2 value comes from single points in VASP on r²SCAN's structures and spins, at each charge within 0.5 eV of the lowest in r²SCAN. HSE06's and rev-vdW-DF2's formation energies haven't been checked against measurements.", "r²SCAN": {"program": "VASP, shifted towards our DFT code", "charge": 1, "energy_eV": 2.83}, "HSE06": {"program": "our DFT code", "charge": 1, "energy_eV": 2.65, "by_charge_with_fermi_level_at_valence_band_top_eV": {"+3": -2.86, "+2": -2.72, "+1": -0.58, "−1": 10.84}}, "rev-vdW-DF2": {"program": "VASP, shifted towards our DFT code", "charge": 1, "energy_eV": 2.85}, "agreement": {"on_the_sign": "they agree", "spread_eV": 0.2, "spread_as_percent_of_the_mean_size": 7}}, "explaining_quantities": {"about": "These are for the first supercell, and the charges that came out stable, except those whose energy is only an estimate. Each functional relaxes from the last one's structure, and stops once it's predicted to gain under 8 meV more (16 in r²SCAN, after its first step), so distances may be a few hundredths of an Å off its own minimum, or still the last one's. One k-point can split bonds that should be equal, by as much as 6% for a soft centre in a narrow gap, and so a splitting of that size doesn't show a real distortion. A guest's move off its site may be false too. Orbitals are Kohn–Sham ones at the supercell's one k-point, which misses the band edges, and count from that functional's own valence-band top with no correction for the cell's charge, so they aren't transition levels. The nearest atoms needn't all be bonded.", "host_band_edges_on_r²SCAN's_structure_with_the_mean_potentials_aligned": {"r²SCAN": {"valence_band_top_eV": 0.0, "conduction_band_bottom_eV": 5.23}, "HSE06": {"valence_band_top_eV": -0.82, "conduction_band_bottom_eV": 5.63}}, "host_static_permittivity_in_r²SCAN_principal_values": [11.9, 12.6, 12.6], "r²SCAN": {"moments_and_shares": "within VASP's atomic spheres", "by_charge": {"+3": {"nearest_atoms_Å": {"O": [1.9, 1.9, 2.02, 2.02, 2.03, 2.03]}, "largest_move_of_a_host_atom_Å": 0.38, "the_cell's_moment_μB": 2, "moment_on_the_guest_μB": 0.89, "highest_filled_orbital": {"eV": -0.11, "percent_on_the_guest": 1}, "lowest_empty_orbital": {"eV": 0.43, "percent_on_the_guest": 52}}, "+2": {"nearest_atoms_Å": {"O": [1.86, 1.86, 2.16, 2.16, 2.19, 2.19]}, "largest_move_of_a_host_atom_Å": 0.18, "the_cell's_moment_μB": 1, "moment_on_the_guest_μB": 0.61, "highest_filled_orbital": {"eV": 0.43, "percent_on_the_guest": 62}, "lowest_empty_orbital": {"eV": 1.72, "percent_on_the_guest": 68}}, "+1": {"no_atom_moved_in_this_functional": true, "nearest_atoms_Å": {"O": [1.95, 1.95, 2.03, 2.04], "Si": [2.41]}, "largest_move_of_a_host_atom_Å": 0.17, "the_cell's_moment_μB": 0, "highest_filled_orbital": {"eV": 1.57, "percent_on_the_guest": 78}, "lowest_empty_orbital": {"eV": 5.09, "percent_on_the_guest": 1}}, "0": {"nearest_atoms_Å": {"O": [1.96, 1.98, 2.05, 2.1]}, "largest_move_of_a_host_atom_Å": 0.24, "percent_of_the_trapped_carrier_on_the_guest": 7}, "-1": {"nearest_atoms_Å": {"O": [2.09, 2.1, 2.18, 2.56], "Si": [2.24, 2.57], "Zr": [2.49]}, "largest_move_of_a_host_atom_Å": 1.39, "the_cell's_moment_μB": 0, "highest_filled_orbital": {"eV": 2.32, "percent_on_the_guest": 33}, "lowest_empty_orbital": {"eV": 5.09, "percent_on_the_guest": 3}}, "-2": {"is_settled": false, "nearest_atoms_Å": {"O": [2.05, 2.13, 2.38], "Si": [2.22], "Zr": [2.48]}, "largest_move_of_a_host_atom_Å": 1.38, "the_cell's_moment_μB": 1, "moment_on_the_guest_μB": 0.02, "highest_filled_orbital": {"eV": 4.7, "percent_on_the_guest": 7}, "lowest_empty_orbital": {"eV": 5.17, "percent_on_the_guest": 5}}, "-3": {"is_settled": false, "nearest_atoms_Å": {"O": [2.02, 2.39, 2.49], "Si": [2.16], "Zr": [2.5]}, "largest_move_of_a_host_atom_Å": 1.39, "the_cell's_moment_μB": 0, "highest_filled_orbital": {"eV": 4.52, "percent_on_the_guest": 14}, "lowest_empty_orbital": {"eV": 5.21, "percent_on_the_guest": 2}}}}, "HSE06": {"moments_and_shares": "Hirshfeld's and Voronoi's, in our DFT code", "by_charge": {"+3": {"nearest_atoms_Å": {"O": [1.89, 1.89, 2.0, 2.0, 2.0, 2.0]}, "largest_move_of_a_host_atom_Å": 0.42, "the_cell's_moment_μB": 2, "moment_on_the_guest_μB": 1.02, "highest_filled_orbital": {"eV": -0.1, "percent_on_the_guest": 0}, "lowest_empty_orbital": {"eV": 1.94, "percent_on_the_guest": 51}}, "+2": {"nearest_atoms_Å": {"O": [1.85, 1.85, 2.15, 2.15, 2.19, 2.19]}, "largest_move_of_a_host_atom_Å": 0.19, "the_cell's_moment_μB": 1, "moment_on_the_guest_μB": 0.71, "highest_filled_orbital": {"eV": -0.06, "percent_on_the_guest": 12}, "lowest_empty_orbital": {"eV": 3.64, "percent_on_the_guest": 67}}, "+1": {"nearest_atoms_Å": {"O": [1.95, 1.95, 2.03, 2.04], "Si": [2.42]}, "largest_move_of_a_host_atom_Å": 0.17, "the_cell's_moment_μB": 0, "highest_filled_orbital": {"eV": 1.39, "percent_on_the_guest": 66}, "lowest_empty_orbital": {"eV": 6.35, "percent_on_the_guest": 2}}, "-1": {"nearest_atoms_Å": {"O": [2.09, 2.1, 2.18, 2.55], "Si": [2.26, 2.54], "Zr": [2.52]}, "largest_move_of_a_host_atom_Å": 1.4, "the_cell's_moment_μB": 0, "highest_filled_orbital": {"eV": 2.81, "percent_on_the_guest": 28}, "lowest_empty_orbital": {"eV": 6.28, "percent_on_the_guest": 5}}, "-2": {"is_settled": false, "nearest_atoms_Å": {"O": [2.06, 2.15, 2.37, 2.56], "Si": [2.24], "Zr": [2.51]}, "largest_move_of_a_host_atom_Å": 1.39, "the_cell's_moment_μB": 1, "moment_on_the_guest_μB": 0.05, "highest_filled_orbital": {"eV": 5.3, "percent_on_the_guest": 7}, "lowest_empty_orbital": {"eV": 6.31, "percent_on_the_guest": 8}}}}, "DD-RSH-CAM": {"moments_and_shares": "Hirshfeld's and Voronoi's, in our DFT code", "by_charge": {"+3": {"is_settled": false, "nearest_atoms_Å": {"O": [1.88, 1.88, 1.96, 1.96, 1.98, 1.98]}, "largest_move_of_a_host_atom_Å": 0.46, "the_cell's_moment_μB": 2, "moment_on_the_guest_μB": 1.3, "highest_filled_orbital": {"eV": -0.09, "percent_on_the_guest": 0}, "lowest_empty_orbital": {"eV": 4.89, "percent_on_the_guest": 60}}, "+2": {"is_settled": false, "nearest_atoms_Å": {"O": [1.85, 1.85, 2.13, 2.13, 2.18, 2.18]}, "largest_move_of_a_host_atom_Å": 0.2, "the_cell's_moment_μB": 1, "moment_on_the_guest_μB": 0.84, "highest_filled_orbital": {"eV": -0.08, "percent_on_the_guest": 0}, "lowest_empty_orbital": {"eV": 7.59, "percent_on_the_guest": 55}}, "+1": {"is_settled": false, "nearest_atoms_Å": {"O": [1.95, 1.95, 2.03, 2.04], "Si": [2.42]}, "largest_move_of_a_host_atom_Å": 0.17, "the_cell's_moment_μB": 0, "highest_filled_orbital": {"eV": 0.87, "percent_on_the_guest": 54}, "lowest_empty_orbital": {"eV": 7.86, "percent_on_the_guest": 2}}, "0": {"is_settled": false, "nearest_atoms_Å": {"O": [1.95, 2.0, 2.0, 2.16]}, "largest_move_of_a_host_atom_Å": 0.24, "the_cell's_moment_μB": 1, "moment_on_the_guest_μB": 0.05, "highest_filled_orbital": {"eV": 5.72, "percent_on_the_guest": 5}, "lowest_empty_orbital": {"eV": 7.92, "percent_on_the_guest": 1}}, "-2": {"is_settled": false, "nearest_atoms_Å": {"O": [2.06, 2.15, 2.34, 2.5], "Si": [2.27], "Zr": [2.53]}, "largest_move_of_a_host_atom_Å": 1.41, "the_cell's_moment_μB": 1, "moment_on_the_guest_μB": 0.04, "highest_filled_orbital": {"eV": 5.68, "percent_on_the_guest": 4}, "lowest_empty_orbital": {"eV": 7.84, "percent_on_the_guest": 7}}, "-3": {"is_settled": false, "nearest_atoms_Å": {"O": [2.09, 2.23, 2.4, 2.49], "Si": [2.23], "Zr": [2.55]}, "largest_move_of_a_host_atom_Å": 1.45, "the_cell's_moment_μB": 0, "highest_filled_orbital": {"eV": 5.87, "percent_on_the_guest": 9}, "lowest_empty_orbital": {"eV": 7.93, "percent_on_the_guest": 5}}}}}, "structure": {"host": {"relaxed_in": "r²SCAN", "relaxed_by": "our DFT code", "origin_choice": 2, "cell": {"a": 6.623, "c": 5.988}, "sites": [["Zr", "4a", 0, 0.75, 0.125], ["Si", "4b", 0, 0.25, 0.375], ["O", "16h", 0, 0.066, 0.1958]], "starting_structure": "a measured one from the Crystallography Open Database"}, "defect_in_r²SCAN": {"supercell_vectors_Å": [[6.623, -6.623, 5.988], [6.623, 6.623, 5.988], [-6.623, -6.623, 5.988]], "the_16_nearest_atoms_from_the_guest_by_charge_Å": {"+3": [["O", -1.86, 0.27, -0.29], ["O", 1.86, 0.27, 0.29], ["O", 0.41, -1.62, -1.14], ["O", -0.41, -1.62, 1.14], ["O", -0.36, 1.34, 1.49], ["O", 0.37, 1.34, -1.49], ["Si", -1.81, 1.59, 0.74], ["Si", 1.81, 1.59, -0.74], ["Zr", -1.83, -1.95, -0.82], ["Zr", 1.83, -1.95, 0.82], ["O", -1.69, -0.6, -2.64], ["O", 1.69, -0.6, 2.64], ["Zr", -1.74, 1.53, -2.28], ["Zr", 1.74, 1.53, 2.28], ["O", -1.79, 2.74, -0.36], ["O", 1.79, 2.74, 0.36]], "+2": [["O", -1.83, 0.23, -0.27], ["O", 1.83, 0.23, 0.27], ["O", 0.42, -1.78, -1.15], ["O", -0.42, -1.78, 1.15], ["O", -0.42, 1.38, 1.65], ["O", 0.42, 1.38, -1.66], ["Si", -1.79, 1.55, 0.77], ["Si", 1.79, 1.55, -0.77], ["Zr", 1.78, -2.0, 0.79], ["Zr", -1.78, -2.0, -0.79], ["O", 1.67, -0.66, 2.63], ["O", -1.67, -0.66, -2.63], ["Zr", 1.71, 1.48, 2.29], ["Zr", -1.71, 1.47, -2.29], ["O", 1.74, 2.68, 0.35], ["O", -1.74, 2.68, -0.36]], "+1": [["O", -0.35, -1.86, 0.48], ["O", 1.86, 0.36, -0.45], ["O", -1.69, 0.42, -1.03], ["O", -0.41, 1.69, 1.06], ["Si", -1.7, 1.71, 0.02], ["Zr", 1.83, -1.83, 0.02], ["O", 0.51, -1.74, -1.89], ["O", 1.74, -0.5, 1.92], ["Si", 1.76, 1.62, -1.5], ["Si", -1.61, -1.75, 1.53], ["Zr", -1.62, -1.77, -1.51], ["Zr", 1.77, 1.63, 1.54], ["O", 0.5, 1.58, -2.52], ["O", -1.57, -0.49, 2.55], ["O", -2.79, -1.73, 0.42], ["O", 1.74, 2.8, -0.39]], "0": [["O", 1.89, 0.42, -0.35], ["O", -0.28, -1.85, 0.65], ["O", -1.74, 0.56, -0.94], ["O", -0.37, 1.72, 1.14], ["Si", -1.67, 1.8, 0.12], ["O", 0.63, -1.75, -1.78], ["Zr", 1.86, -1.78, 0.1], ["Zr", -1.57, -1.71, -1.41], ["O", 1.78, -0.45, 2.01], ["Si", 1.8, 1.68, -1.4], ["Si", -1.56, -1.71, 1.64], ["Zr", 1.81, 1.67, 1.64], ["O", 0.54, 1.64, -2.42], ["O", -1.53, -0.44, 2.66], ["O", -2.76, -1.69, 0.56], ["O", 1.78, 2.86, -0.3]], "-1": [["O", 1.94, -0.23, -0.74], ["O", 0.67, 1.85, 0.74], ["O", 0.8, -1.48, 1.38], ["Si", -1.51, -1.26, -1.08], ["Zr", -1.56, 1.92, 0.29], ["O", -0.19, 1.97, -1.62], ["Si", 2.05, -1.51, 0.31], ["O", -0.22, -1.46, -2.29], ["O", -1.49, 0.67, 2.19], ["Zr", -1.51, -1.45, 1.76], ["O", -2.73, -0.57, 0.02], ["Zr", 1.91, 1.93, -1.22], ["O", -1.39, -2.66, -0.15], ["Si", 1.91, 1.9, 1.8], ["O", 1.98, -2.68, -0.79], ["O", 1.94, 0.67, 2.86]], "-2, not settled": [["O", 0.36, 1.94, 0.55], ["O", -1.81, 0.62, -0.94], ["Si", 1.31, -1.54, 0.9], ["O", 1.59, 0.78, -1.58], ["Zr", -1.85, -1.59, -0.44], ["O", -2.1, -0.3, 1.47], ["Si", 1.61, 2.0, -0.5], ["O", 1.58, -0.26, 2.13], ["Zr", -1.83, 1.83, 1.03], ["O", 0.63, -2.76, -0.19], ["O", -0.61, -1.5, -2.35], ["Zr", 1.51, -1.51, -1.91], ["O", 2.73, -1.44, 0.0], ["Si", -1.83, 1.87, -1.98], ["O", 2.78, 1.94, 0.61], ["Zr", 1.52, 1.82, 2.53]], "-3, not settled": [["O", -0.35, 1.97, 0.25], ["Si", -1.37, -1.55, 0.62], ["O", 1.94, 0.62, -1.25], ["O", -1.64, -0.25, 1.86], ["Zr", 1.87, -1.51, -0.68], ["Zr", 1.83, 1.73, 0.74], ["O", -1.65, 0.79, -1.9], ["Si", -1.61, 1.98, -0.8], ["O", 2.45, -0.31, 1.24], ["O", -0.66, -2.76, -0.45], ["Zr", -1.5, -1.46, -2.09], ["O", 0.6, -1.46, -2.61], ["O", -2.82, -1.52, -0.24], ["O", 0.55, 1.78, 2.68], ["Zr", -1.53, 1.82, 2.25], ["Si", 1.94, -1.44, 2.26]]}}}, "notes": {"on all the methods": ["Charges from +3 to −3 were calculated, in a supercell of 96 atoms whose images lie 11.1 Å apart. There, at one mean-value k-point, away from Γ, VASP relaxed 110 defect structures with PBEsol, and then, with r²SCAN, the best at each charge that the defect held. A relaxation stops, often at its first step in the second functional, once it is predicted to gain under 4 meV more in the first or 8 meV in the second (16 after its first step), and that gain is counted. One that runs out of steps may have up to 50 meV left. The size correction (after Kumagai and Oba) uses a static permittivity of 11.9 to 12.6 by axis. Of the structures in PBEsol, 68 began from random places, at charges of +3, +2, +1, 0, −1, −2 and −3, and two of these came to no usable end. Where PBEsol left other forms near the best there, the lowest few were relaxed in r²SCAN too. Last, eleven in PBEsol began from the best structure of a nearby charge. That stage, with its finds carried to nearby charges, lowered the first supercell's own state by 0.30 eV at −1. Since the first supercell's size can decide between close structures, three more of them, at charges of +2 and −3, were relaxed in r²SCAN in a larger one too. No clearly lower state came of that.", "Only its likeliest places and some random ones were calculated, so a lower one may have been missed.", "A guest that takes a host atom's site, and leaves that atom between the others, can count as this defect too, but the search often misses such forms. The values aren't compared with those of the two as separate defects, which may cost less.", "Only the nearest neighbours are listed, so longer bonds may be left out.", "Every value leaves out spin–orbit coupling, which in r²SCAN hardly changes the host's gap.", "The host was relaxed with its symmetry kept. On a coarser k-mesh that both codes took, VASP's gap with the supercell's PAW files differs from our DFT code's in HSE06 by +0.007 eV (+0.1%), and in DD-RSH-CAM by +0.024 eV (+0.3%).", "DD-RSH-CAM's share of exact exchange comes from the electronic permittivity in r²SCAN, and wasn't made self-consistent. Fitted to the screening in the random-phase approximation on r²SCAN's bands, its inverse range is 1.47 Å⁻¹.", "The search can still miss a lower structure. In 91 settled defects of a random sample, twelve further random starting structures at each charge that they held lowered the least energy at some Fermi level by over 0.1 eV in 11, in r²SCAN's first supercell. The median of those falls was 0.4 eV (17% of the gap), and the largest 1.9 eV. Counting unstable charges too, 27 of 424 states fell by over 0.1 eV. This record's values include no such further random structures.", "At a charge of −1, the stage with random starts replaced the search's earlier state, for a gain of under 0.5 eV. That earlier state didn't go on to any larger supercell or hybrid, where it could be the lower. ", "To scale any error here, 0.1 eV is 1.6% of this crystal's gap in HSE06. The tests and other runs of ours that the methods' notes cite mostly used earlier builds of the programs."], "on r²SCAN": ["Aligned by the mean electrostatic potential, HSE06's valence-band top lies 0.82 eV below r²SCAN's, and its conduction-band bottom 0.40 eV above r²SCAN's, whose gap is 5.23 eV with the supercell's settings. Unless it is said below, a deep level stays put while those edges move, so its depth changes by that edge's shift.", "With r²SCAN, VASP also relaxed the states that are stable or nearly so in a larger supercell, of 252 atoms whose images lie 14.5 Å apart, and corrected them likewise. That changed their energies by +0.06 eV at +3, +0.03 eV at +2, −0.02 eV at +1, −0.04 eV at 0 with the electron trapped, +0.06 eV at −1, +0.08 eV at −2 and +0.10 eV at −3. The results include those changes, while the structures and the relaxation that follows a capture are the first cell's. Any other charge takes the change of the nearest one that was repeated without a trapped carrier. Counting from the valence-band top, the first cell alone gave (+3/+2) at 0.54 eV; (+2/+1) at 2.13 eV; (+1/0) at 5.36 eV; (0/−1) unsettled at 5.65 eV; (−1/−2) at 6.11 eV; (−2/−3) at 6.41 eV. Not all of that is settled.", "At the level (+1/0) the electron is localised on a single Zr (one with 8 O neighbours). Its energy is taken from the orbital that it fills, in the distorted cell with that orbital empty, since r²SCAN would spread it out, and moves with the conduction-band bottom from r²SCAN to HSE06. The level (0/−1) isn't settled, since if the localised electron comes out too deep, it comes out too near the conduction band. The crossing (+1/−1) doesn't depend on that, and lies 5.54 eV above the valence-band top.", "At a charge of +1, it has 4 O at 1.95 to 2.04 Å. At a charge of +2, with one unpaired electron and 63% of the atoms' spin on one Cu, it has 6 O at 1.86 to 2.19 Å. At a charge of +3, with two unpaired electrons and 46% of the atoms' spin on one Cu, it has 6 O at 1.90 to 2.03 Å. At a charge of −1, it has 3 O at 2.09 to 2.18 Å, 1 Si at 2.24 Å and 1 Zr at 2.49 Å, and one O atom has moved 1.4 Å away from it. At a charge of −2, with one unpaired electron and 65% of the atoms' spin on two Zr, it has 3 O at 2.05 to 2.38 Å, 1 Si at 2.22 Å and 1 Zr at 2.48 Å, and one O atom has moved 1.4 Å away from it. At a charge of 0 the defect has the localised electron. 74% of its orbital is on one Zr, with 7% on one Cu nearby. The Zr's 8 bonds to O, of 2.09 to 2.37 Å, lengthen by between 0.03 and 0.08 Å.", "Of that relaxation, 0.32 eV is the correction for the cell's size, mostly for the ions' polarisation beyond it. The motion and its forces are only those within the cell. By the forces that set off that motion, the phonons' mean energy is 67 meV. That makes the band 0.69 eV wide at half its height in the cold, and 0.75 eV at 300 K. The two states' parabolas cross 1.8 eV up, which is the classical barrier to capture without light. Any error in HSE06's gap passes into these energies. Stiff modes rule the phonons' mean energy, and far softer ones the atoms' motion, so that Huang–Rhys factor can't be trusted. This isn't the light of a transition within Cu's own d or f shells, which wasn't calculated. The electron is taken from its band's edge, though by this method it first traps itself in this crystal, by 0.57 eV, which would lower the zero-phonon line by as much. In our tests of an earlier version of this method in GaN, emission peaks were 0.15 to 0.9 eV too low, or 4 to 26% of its gap.", "Where Cu has a partly filled d or f shell, its levels are less sure, since r²SCAN misplaces such a shell.", "A charge more negative than −1 would be unusual for this defect, and isn't counted. Its last electrons may be trapped on the host's atoms beside it. By this method an electron also traps itself in the perfect crystal, by 0.57 eV, so no more than the rest of its depth binds it to the defect. Whether a charge more negative than −1 is stable isn't known, since that turns on an energy that this method can't give.", "These numbers aren't settled, and are only for information. With the Fermi level at the valence-band top, the formation energy came out at 16.82 eV at a charge of −2 and 23.27 eV at −3. Counted from the valence-band top, the runs put the level (0/−1) at 5.75 eV, the level (−1/−2) at 6.13 eV and the level (−2/−3) at 6.44 eV.", "With the Fermi level less than 1.23 eV above the valence-band top its energy is below zero, so it would form until it had pushed the Fermi level back.", "The size correction reaches 1.7 eV in the first supercell, so the energy at a charge of +3 is less sure. The level (+3/+2) lies inside r²SCAN's own valence band, and would leave the gap if it moved with that edge to HSE06's. The charge 0 is stable by only 0.20 eV, which is within this method's error, so it may not be stable at all. HSE06 often makes so wide a gap too narrow, by a few tenths of an eV or, in the widest, by over 2 eV, so levels may lie further from one edge or both than is given, and one just inside the true gap may be missed. The edges' error also passes into the formation energies of charged states, and of those with a shallow or localised carrier.", "The chemical potentials rest on energies at 0 K in r²SCAN, by our DFT code, of the elements, the host and any competing phases, each relaxed within its symmetry and searched for lower magnetic states in small cells. Those phases were picked from lists of known and predicted crystals by earlier calculations and learned potentials' estimates, so one may have been missed. Unmeasured cells that seem to be only the host with a little of the guest weren't counted.", "No charge more positive than +3 was calculated, though it may reach one, so a level may be missing, and the formation energy too high."], "on HSE06": ["Our DFT code then relaxed the perfect cell and nine of the defect's structures in HSE06, on the same lattice. The perfect cell's atoms moved by up to 0.01 Å, which gained 0.01 eV, and the defect's structures were given the same moves beforehand. The valence-band top and the gap of 6.46 eV are HSE06's by our DFT code for the crystal's own cell, whose atoms were relaxed likewise, but on a k-mesh and with its symmetry kept. That widened the gap by 0.01 eV.", "The study in r²SCAN has these doubts. A charge more negative than −1 would be unusual for this defect, and isn't counted. Its last electrons may be trapped on the host's atoms beside it. By this method an electron also traps itself in the perfect crystal, by 0.57 eV, so no more than the rest of its depth binds it to the defect. Whether a charge more negative than −1 is stable isn't known, since that turns on an energy that this method can't give. The hybrid started only from its structures and what those became in the other hybrid, so a level beside a charge of −2 isn't settled here either.", "At each structure's end our DFT code searched for a lower electronic state, with the net spin free. The atoms were held in that search, so it can miss a state that is lower only once they have moved. For the states that count it found none more than 0.03 eV lower.", "At a charge of −3 the defect was also relaxed from the structure and spin that it has in DD-RSH-CAM, which gave no clearly lower state that it holds tightly.", "With r²SCAN, VASP also relaxed the states that are stable or nearly so in a larger supercell, of 252 atoms whose images lie 14.5 Å apart, and corrected them likewise. That changed their energies by +0.06 eV at +3, +0.03 eV at +2, −0.02 eV at +1, −0.04 eV at 0, +0.06 eV at −1, +0.08 eV at −2 and +0.10 eV at −3. HSE06 wasn't run in that cell, and its energies at those charges are given the same changes. Any other charge takes the change of the nearest one that was repeated without a trapped carrier. Where its own electron is spread and not trapped, that state takes the change of the one without it.", "As the Fermi level rises through the gap, the defect's charge seems to go from +3 to +2, then +1, then −1, then −2. (+3/+2) lies 0.14 eV above the valence-band top and 6.32 eV below the conduction-band bottom. (+2/+1) lies 2.14 eV above the valence-band top and 4.32 eV below the conduction-band bottom. (+1/−1) lies 5.71 eV above the valence-band top and 0.75 eV below the conduction-band bottom. It takes more than one electron at once, but there the charge 0 lies 0.06 eV higher, so near that a negative U isn't shown. (−1/−2) isn't settled, and came out 6.23 eV above the valence-band top and 0.22 eV below the conduction-band bottom.", "Counting from the valence-band top, the study from r²SCAN's energies, in HSE06's gap of 6.45 eV on r²SCAN's structure, has (+3/+2) at 0.51 eV; (+2/+1) at 2.07 eV; (+1/0) at 5.34 eV; (0/−1) unsettled at 5.74 eV; (−1/−2) at 6.13 eV; (−2/−3) at 6.44 eV. That study's energy at a charge of 0 isn't plain r²SCAN's, whose self-interaction tends to spread a carrier. The trapped electron's energy is taken from its orbital, as calculated in the same structure without that carrier. Not all of that study's levels are settled.", "At a charge of +1, it has 4 O at 1.95 to 2.04 Å. At a charge of +2, with one unpaired electron and 70% of the atoms' spin on one Cu, it has 6 O at 1.85 to 2.19 Å. At a charge of +3, with two unpaired electrons and 51% of the atoms' spin on one Cu, it has 6 O at 1.89 to 2.00 Å. At a charge of −1, it has 3 O at 2.09 to 2.18 Å, 2 Si at 2.26 to 2.54 Å and 1 Zr at 2.52 Å, and one O atom has moved 1.4 Å away from it. At a charge of −2, with one unpaired electron and 58% of the atoms' spin on one Zr, it has 3 O at 2.06 to 2.37 Å, 1 Si at 2.24 Å and 1 Zr at 2.51 Å, and one O atom has moved 1.4 Å away from it.", "The defect's own relaxation in HSE06 gained 0.04 eV at +3, 0.01 eV at +2, 0.01 eV at +1, 0.09 eV at 0, 0.02 eV at −1, 0.06 eV at −2 and 0.04 eV at −3. With self-interaction taken out, the study in r²SCAN traps an electron 1.11 eV from the conduction-band bottom, at a charge of 0. Methods can differ by half an eV or more on such a carrier, even on one structure.", "At a charge of +2 the defect can capture an electron from the conduction-band bottom, which frees 4.32 eV. The atoms then move, by 6.4 amu^½ Å in mass-weighted distance, and give 1.38 eV to phonons, so the emission peaks at 2.94 eV. Of that relaxation, 0.35 eV is the correction for the cell's size, mostly for the ions' polarisation beyond it. The motion and its forces are only those within the cell. By the forces that set off that motion, the phonons' mean energy is 69 meV. That makes the band 0.73 eV wide at half its height in the cold, and 0.78 eV at 300 K. The two states' parabolas cross 1.6 eV up, which is the classical barrier to capture without light. Any error in HSE06's gap passes into these energies. Stiff modes rule the phonons' mean energy, and far softer ones the atoms' motion, so that Huang–Rhys factor can't be trusted. This isn't the light of a transition within Cu's own d or f shells, which wasn't calculated. This hybrid's light, as it's calculated here, wasn't checked against measurement.", "Where Cu has a partly filled d or f shell, its levels are less sure, since its starting structures and spins come from semilocal functionals, and a hybrid too can misplace such a shell. That near the valence-band top, and at so high a charge, (+3/+2) may not lie in the gap at all, given the error of the correction for the cell's size. That near the conduction-band bottom, and at so high a charge, (−1/−2) may not lie in the gap at all, given the error of the correction for the cell's size.", "HSE06 often makes so wide a gap too narrow, by a few tenths of an eV or, in the widest, by over 2 eV, so levels may lie further from one edge or both than is given, and one just inside the true gap may be missed."], "on DD-RSH-CAM": ["Our DFT code then relaxed the perfect cell and nine of the defect's structures in DD-RSH-CAM, on the same lattice. The perfect cell's atoms moved by up to 0.01 Å, which gained 0.12 eV, and the defect's structures were given the same moves beforehand. The valence-band top and the gap of 8.00 eV are DD-RSH-CAM's by our DFT code for the crystal's own cell, whose atoms were relaxed likewise, but on a k-mesh and with its symmetry kept. That narrowed the gap by 0.01 eV. DD-RSH-CAM's share of exact exchange falls from 100% at short range to 26% at long range, which is the inverse of the crystal's electronic permittivity, and is half way between at 0.3 Å. Where a band edge is made of d levels whose shell isn't full, DD-RSH-CAM's gap can be far too wide: by 1 to 3 eV in the monoxides from MnO to NiO (Liu et al., 2020, J. Phys.: Condens. Matter 32, 015502). In our tests it is 0.7 eV too wide in TiO₂, whose shell is empty, and in LiCoO₂, whose cobalt has no moment, it is 6.5 eV where HSE06 gives 4.2.", "The study in r²SCAN has these doubts. A charge more negative than −1 would be unusual for this defect, and isn't counted. Its last electrons may be trapped on the host's atoms beside it. By this method an electron also traps itself in the perfect crystal, by 0.57 eV, so no more than the rest of its depth binds it to the defect. Whether a charge more negative than −1 is stable isn't known, since that turns on an energy that this method can't give. The hybrid started only from its structures and what those became in the other hybrid, so a level beside a charge of −2 isn't settled here either.", "At each structure's end our DFT code searched for a lower electronic state, with the net spin free. The atoms were held in that search, so it can miss a state that is lower only once they have moved. At a charge of −3 the state that counts is that search's, with opposed moments and no net spin, and lies 0.39 eV below the state with no net spin from which the search began, which is part of its gain on relaxing.", "At a charge of −3 the defect was also relaxed from the structure and spin that it has in HSE06, which gave no clearly lower state that it holds tightly.", "With r²SCAN, VASP also relaxed the states that are stable or nearly so in a larger supercell, of 252 atoms whose images lie 14.5 Å apart, and corrected them likewise. That changed their energies by +0.06 eV at +3, +0.03 eV at +2, −0.02 eV at +1, −0.04 eV at 0, +0.06 eV at −1, +0.08 eV at −2 and +0.10 eV at −3. DD-RSH-CAM wasn't run in that cell, and its energies at those charges are given the same changes. Any other charge takes the change of the nearest one that was repeated without a trapped carrier. Where its own electron is spread and not trapped, that state takes the change of the one without it.", "As the Fermi level rises through the gap, the defect's charge seems to go from +3 to +2, then +1, then 0, then −2, then −3. (+3/+2) lies 0.80 eV above the valence-band top and 7.19 eV below the conduction-band bottom. (+2/+1) lies 4.09 eV above the valence-band top and 3.90 eV below the conduction-band bottom. (+1/0) lies 6.67 eV above the valence-band top and 1.33 eV below the conduction-band bottom. (0/−2) isn't settled, and came out 7.27 eV above the valence-band top and 0.73 eV below the conduction-band bottom. It takes more than one electron at once, but there the charge −1 lies 0.07 eV higher, so near that a negative U isn't shown. (−2/−3) isn't settled, and came out 7.55 eV above the valence-band top and 0.44 eV below the conduction-band bottom.", "Counting from the valence-band top, the study from r²SCAN's energies, in HSE06's gap of 6.4 eV, has (+3/+2) at 0.51 eV; (+2/+1) at 2.07 eV; (+1/0) at 5.34 eV; (0/−1) unsettled at 5.74 eV; (−1/−2) at 6.13 eV; (−2/−3) at 6.44 eV. That study's energy at a charge of 0 isn't plain r²SCAN's, whose self-interaction tends to spread a carrier. The trapped electron's energy is taken from its orbital, as calculated in the same structure without that carrier. Not all of that study's levels are settled.", "At a charge of +1, it has 4 O at 1.95 to 2.04 Å. At a charge of +2, with one unpaired electron and 84% of the atoms' spin on one Cu, it has 6 O at 1.85 to 2.18 Å. At a charge of 0, with one unpaired electron and 71% of the atoms' spin on one Zr, it has 4 O at 1.95 to 2.16 Å. At a charge of +3, with two unpaired electrons and 64% of the atoms' spin on one Cu, it has 6 O at 1.88 to 1.98 Å. At a charge of −2, with one unpaired electron and 71% of the atoms' spin on one Zr, it has 4 O at 2.06 to 2.50 Å and 1 Si at 2.27 Å, and one O atom has moved 1.4 Å away from it.", "The defect's own relaxation in DD-RSH-CAM gained 0.20 eV at +3, 0.04 eV at +2, 0.03 eV at +1, 0.20 eV at 0, 0.08 eV at −1, 0.26 eV at −2 and 0.52 eV at −3. With self-interaction taken out, the study in r²SCAN traps an electron 1.11 eV from the conduction-band bottom, at a charge of 0. Methods can differ by half an eV or more on such a carrier, even on one structure.", "At a charge of +1 the defect can capture a hole from the valence-band top, which frees 4.09 eV. The atoms then move, by 6.5 amu^½ Å in mass-weighted distance, and give 1.67 eV to phonons, so the emission peaks at 2.42 eV. Of that relaxation, 0.40 eV is the correction for the cell's size, mostly for the ions' polarisation beyond it. The motion and its forces are only those within the cell. Any error in DD-RSH-CAM's gap passes into these energies. So this capture's relaxation probably includes a step from one well to another, which one pair of parabolas doesn't describe, and no phonon energy, Huang–Rhys factor, barrier or width is given. This isn't the light of a transition within Cu's own d or f shells, which wasn't calculated. This hybrid's light, as it's calculated here, wasn't checked against measurement.", "Where Cu has a partly filled d or f shell, its levels are less sure, since its starting structures and spins come from semilocal functionals, and a hybrid too can misplace such a shell.", "No charge more positive than +3 was calculated, though it may reach one, so a level may be missing, and the formation energy too high."]}, "run_times": ["HSE06 single point, with a search for lower states, in our DFT code, 2 runs (96 to 97 atoms): 385 to 828 s each on 8 vCPUs (AMD EPYC, Intel Xeon).", "HSE06 relaxation, with a search for lower states, in our DFT code, 10 runs (96 to 97 atoms): 219 to 6,846 s each on 8 vCPUs (AMD EPYC, Intel Xeon).", "HSE06 band edges of the host in our DFT code (12 atoms): 14 s on 16 vCPUs (AMD EPYC).", "HSE06 relaxation of the host's own cell in our DFT code (12 atoms): 37 s on 8 vCPUs (Intel Xeon).", "HSE06 band edges of the host in our DFT code (12 atoms): 145 s on 8 vCPUs (Intel Xeon).", "DD-RSH-CAM single point, with a search for lower states, in our DFT code, 2 runs (96 to 97 atoms): 680 to 2,089 s each on 8 vCPUs (AMD EPYC).", "DD-RSH-CAM relaxation, with a search for lower states, in our DFT code, 10 runs (96 to 97 atoms): 500 to 6,480 s each on 8 vCPUs (AMD EPYC, Intel Xeon).", "DD-RSH-CAM band edges of the host in our DFT code (12 atoms): 18 s on 16 vCPUs (AMD EPYC).", "DD-RSH-CAM relaxation of the host's own cell in our DFT code (12 atoms): 68 s on 8 vCPUs (AMD EPYC).", "DD-RSH-CAM band edges of the host in our DFT code (12 atoms): 216 s on 8 vCPUs (Intel Xeon).", "HSE06 single point of a reference in our DFT code (1 atoms): 38 s on 8 vCPUs (AMD EPYC).", "r²SCAN single point, with a search for lower states, in our DFT code, 8 runs (96 to 97 atoms): 43 to 306 s each on 8 vCPUs (AMD EPYC, Intel Xeon).", "r²SCAN single point of a reference in our DFT code (1 atoms): 4 s on 8 vCPUs (AMD EPYC).", "G₀W₀ of the host in our DFT code (12 atoms): 8 s on 16 vCPUs (AMD EPYC).", "G₀W₀ of a doped supercell in our DFT code, 3 runs (97 atoms): 78 to 91 s each on 16 vCPUs (AMD EPYC)."]}